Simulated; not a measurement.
{"reaction": "Al(OH)3 → Al(OH)2 + OH", "what": "Loss of OH from trihydroxoaluminium as a radical, in the gas", "ligands": {"OH": "hydroxo"}, "about": "Each species is calculated as one uncharged molecule in vacuum, in its lowest form found, whatever its form in a real solid, liquid or vapour. Molecules are chosen to fill series, and some have never been made.", "series": ["Loss of OH from M(OH)3 as a radical, in the gas", "Loss of X from Al(OH)2X as a radical, in the gas", "Loss of X from AlX3 as a radical, in the gas", "Loss of OH from Al(OH)2Z as a radical, in the gas", "Loss of OH from Al(OH)Z2 as a radical, in the gas", "Loss of OH from Al(OH)ₙMe₃₋ₙ as a radical, in the gas", "Loss of OH from Al(OH)ₙF₃₋ₙ as a radical, in the gas", "Loss of OH from Al(OH)ₙ(NMe2)₃₋ₙ as a radical, in the gas", "Loss of OH from Al(OH)ₙCl₃₋ₙ as a radical, in the gas", "Loss of OH from Al(OH)ₙ as a radical, in the gas"], "method": {"program": "The DFT code, in Gaussian basis sets, with all electrons and scalar relativity (X2C).", "structures": "Shapes, conformers and spins were searched with the learned potential OrbMol-v2. The lowest few of each spin were then relaxed in PBE0-D3(BJ), which also gave the harmonic vibrations. That used x2c-TZVPPall on C and H, and the energies' basis on other atoms.", "energies": "Single points on those structures, each with a search for lower electronic states, in x2c-TZVPPall (quadruple zeta from K on) with added diffuse functions, and with no counterpoise correction. Open shells are unrestricted, and so is a singlet where that lowers it. Each species has the spin that is lowest in ωB97M-V, which is the main method. ωB97M(2) is a double hybrid.", "CCSD(T)": "On restricted Hartree–Fock orbitals, in x2c-TZVPPall, plus MP2's change on going to x2c-QZVPPall with added diffuse functions. Hf to Hg instead have cc-pwCVTZ-PP and cc-pwCVQZ-PP, with core potentials. The valence is correlated, with any shells just under it, and the rest is frozen. It isn't extrapolated to a complete basis.", "thermal_terms": "An ideal gas at 1 bar, of rigid rotors with PBE0-D3(BJ)'s unscaled harmonic vibrations. The entropy of modes under about 100 cm⁻¹ is damped by Grimme's formula. Only one conformer counts, so entropies and free energies of floppy molecules are rough. All the methods share these terms, and the spin–orbit shift.", "charges_and_bond_orders": "Intrinsic charges and spin populations come from the DFT code's own form of intrinsic atomic orbitals, and bond orders are Wiberg–Mayer indices in similar orbitals.", "spin_orbit_coupling": "Only degenerate radicals' first-order lowering is counted, from their PBE0 orbitals, or for a free atom from the DFT code's built-in PBE atom."}, "check_against_measurements": "This reaction counts as unchecked, as the check had too few cases like it. On 36 measured main-group bond enthalpies (nearly all to H, halogens or alkyls, and none of them to Ga or In), ωB97M-V is off by a mean of 10 kJ/mol (3.1%), and passes the marks that were set beforehand.", "check_of_the_search": "Of 139 random reactions that were searched again, with 2.5 times the effort and other random starts, 0 of 263 species and 2 of 32 saddles came out over 4 kJ/mol lower. The largest fall in a barrier was 41 kJ/mol (13%). The reaction enthalpies moved by a mean of 0.1 kJ/mol (0.04%). That leaves out 1 whose repeat hadn't ended.", "products_less_reactants": {"enthalpy_at_298_K_kJ_per_mol": {"ωB97M-V": 542.5, "PBE0-D3(BJ)": 513.7, "r²SCAN-D4": 516.2, "ωB97M(2)": 536.5, "CCSD(T)": 540.9}, "agreement": "The 5 values agree on its sign. They span 29 kJ/mol, or 5% of ωB97M-V's.", "its_parts_kJ_per_mol": {"ωB97M-V electronic energy": 554.5, "spin–orbit shift": -0.8, "PBE0-D3(BJ) zero-point energy": -16.7, "heating to 298 K": 5.5}, "PBE0-D3(BJ)_entropy_at_298_K_J_per_mol_K": 160, "ωB97M-V_Gibbs_energy_at_1_bar_kJ_per_mol": {"298 K": 495, "500 K": 463, "700 K": 431}, "D3(BJ)_dispersion's_part_of_PBE0's_value_kJ_per_mol": 2.3}, "the_broken_bond_in_PBE0-D3(BJ)": {"ligand": "OH", "distances_Å": {"Al–O": 1.688}, "bond_order": 0.79, "relaxed_force_constant_N_per_m": 416, "ligand's_intrinsic_charge_e": -0.51, "ligand's_Bader_charge_e": -0.84, "electronic_energy_to_part_the_unrelaxed_fragments_kJ_per_mol": 527, "their_relaxation_afterwards_kJ_per_mol": {"the rest": -1, "the ligand": -1}}, "ceilings_on_the_rate": {"method": "A rough ceiling, as no path was searched: the equilibrium constant, times the rate at which the two products would rejoin if every collision of hard spheres 5 Å across did so, and at most kT/h. A barrier to rejoining, a change of spin or the need to line up makes the real rate lower, perhaps by powers of ten. It's the forward rate alone, in the high-pressure limit, so a small molecule at a reactor's pressure can be far slower, and a surface far faster. The rates aren't checked against measurements, and an error of 10 kJ/mol changes one 8-fold at 300 °C. The methods share their entropies, whose error can be tenfold too, and isn't in the spread.", "200 °C": {"log10_of_the_rate_per_s": {"ωB97M-V": -41.5, "PBE0-D3(BJ)": -38.3, "r²SCAN-D4": -38.6, "ωB97M(2)": -40.9, "CCSD(T)": -41.3}, "spread_across_methods_in_powers_of_ten": 3.2, "in_ωB97M-V": {"set_by": "the products' parting", "ΔH_kJ_per_mol": 542, "log10_of_the_prefactor_of_exp(−ΔH/RT)_per_s": 18.4}}, "300 °C": {"log10_of_the_rate_per_s": {"ωB97M-V": -31.1, "PBE0-D3(BJ)": -28.5, "r²SCAN-D4": -28.7, "ωB97M(2)": -30.6, "CCSD(T)": -31.0}, "spread_across_methods_in_powers_of_ten": 2.6, "in_ωB97M-V": {"set_by": "the products' parting", "ΔH_kJ_per_mol": 542, "log10_of_the_prefactor_of_exp(−ΔH/RT)_per_s": 18.3}}, "400 °C": {"log10_of_the_rate_per_s": {"ωB97M-V": -23.8, "PBE0-D3(BJ)": -21.6, "r²SCAN-D4": -21.8, "ωB97M(2)": -23.3, "CCSD(T)": -23.7}, "spread_across_methods_in_powers_of_ten": 2.2, "in_ωB97M-V": {"set_by": "the products' parting", "ΔH_kJ_per_mol": 541, "log10_of_the_prefactor_of_exp(−ΔH/RT)_per_s": 18.2}}}, "species": [{"species": "Al(OH)3", "name": "trihydroxoaluminium", "formula": "H3AlO3", "spin": "singlet", "starts_relaxed": {"by the learned potential": 32, "by DFT, until clearly higher": 3}, "in_PBE0-D3(BJ)": {"bonds_to_the_centre": [{"ligand": "OH", "count": 3, "distances_Å": {"Al–O": 1.688}, "bond_order": 0.79, "relaxed_force_constant_N_per_m": 416, "ligand's_intrinsic_charge_e": -0.51}], "angles_degrees": {"O–Al–O": [120]}, "centre's_charge_e": {"intrinsic": 1.53, "Bader": 2.52}, "dipole_moment_D": 0.0, "highest_filled_level_eV": -9.12, "orbital_gap_eV": 8.18, "zero_point_energy_kJ_per_mol": 108.9, "entropy_at_298_K_J_per_mol_K": 305, "strongest_harmonic_infrared_bands_[cm⁻¹,km/mol]": [[222, 61], [318, 387], [645, 429], [940, 352], [3983, 247]], "atoms_Å": "Al 0.000 0.000 0.000; O -0.293 0.721 -1.497; H -1.043 0.502 -2.044; O 1.354 0.448 0.902; H 1.983 1.103 0.611; O -1.060 -1.171 0.595; H -0.938 -1.608 1.433"}}, {"species": "Al(OH)2", "name": "dihydroxoaluminium", "formula": "H2AlO2", "spin": "doublet", "⟨S²⟩_in_ωB97M-V": 0.751, "starts_relaxed": {"by the learned potential": 32, "by DFT, until clearly higher": 4}, "in_PBE0-D3(BJ)": {"bonds_to_the_centre": [{"ligand": "OH", "count": 2, "distances_Å": {"Al–O": 1.698}, "bond_order": 0.86, "relaxed_force_constant_N_per_m": 381, "ligand's_intrinsic_charge_e": -0.5}], "angles_degrees": {"O–Al–O": [116]}, "centre's_charge_e": {"intrinsic": 1.0, "Bader": 1.7}, "centre's_intrinsic_spin_population": 0.83, "dipole_moment_D": 2.29, "highest_filled_level_eV": -5.98, "orbital_gap_eV": 3.4, "zero_point_energy_kJ_per_mol": 69.7, "entropy_at_298_K_J_per_mol_K": 281, "strongest_harmonic_infrared_bands_[cm⁻¹,km/mol]": [[327, 147], [580, 176], [643, 198], [902, 97], [3973, 190]], "atoms_Å": "Al 0.000 0.000 0.000; O 0.151 1.330 -1.045; H 0.980 1.589 -1.441; O -1.558 -0.302 0.604; H -1.755 -1.022 1.197"}}, {"species": "OH", "name": "hydroxyl radical", "formula": "HO", "smiles": "[OH]", "spin": "doublet", "⟨S²⟩_in_ωB97M-V": 0.753}], "run_times": ["search over shapes, conformers and spins, with the learned potential OrbMol-v2, 3 runs (2 to 7 atoms): 14 to 26 s each on 4 vCPUs (AMD EPYC, Intel Xeon).", "PBE0-D3(BJ) relaxations and vibrations, in the DFT code, 3 runs (2 to 7 atoms): 5 to 102 s each on 4 vCPUs (AMD EPYC).", "single points in four functionals, with PBE0's charges and bond orders, in the DFT code, 3 runs (2 to 7 atoms): 8 to 38 s each on 4 vCPUs (AMD EPYC).", "CCSD(T) in a triple-zeta basis, and MP2 in a quadruple-zeta one, in the DFT code (7 atoms): 16 s on 8 vCPUs (AMD EPYC).", "CCSD(T) in a triple-zeta basis, and MP2 in a quadruple-zeta one, in the DFT code, 2 runs (2 to 5 atoms): 3 to 14 s each on 4 vCPUs (AMD EPYC).", "PBE0-D3(BJ) single points of the two unrelaxed fragments, in the DFT code (5 atoms): 4 s on 4 vCPUs (AMD EPYC)."]}